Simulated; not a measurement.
{"formula": "La3Zn2", "space_group": "P4/mmm", "property": "relaxed structure and formation energy", "method": {"name": "r²SCAN", "program": "dft", "known_error": "On alloys and other crystals with few anions or none in our tests, it missed measured formation enthalpies by 0.05 eV per atom and volumes by 1.5% on average. Its competing phases and elements may have used any of our builds. Put on one zero, their energies agreed within 0.13 meV per atom in nine of ten, but about one magnetic run in fifty ended in another state."}, "notes": ["A learned potential took the relaxation's first steps, and DFT finished it. No distortion of lower symmetry was looked for, except any that an order of spins or orbitals brings, so the crystal may be unstable against one.", "The hull is built from a list of measured and predicted phases of these elements, in the same method. Most of those were relaxed by a learned potential and then loosely by DFT, which in a few left the potential's cell as it was.", "The states at the Fermi level are averaged over about 0.1 eV.", "A label such as La1 counts that element's sites, in the structure's order.", "The formation energy is relative to double hcp La and hcp Zn.", "r²SCAN can give a metal moments that are too large, or that the real one lacks, and can choose the wrong order."], "values": {"formation_energy_eV_per_atom": -0.27, "energy_above_hull_meV_per_atom": 6, "cohesive_energy_eV_per_atom": 3.22, "band_gap_eV": 0.0, "states_at_fermi_level_per_eV_per_atom": 0.94, "unenhanced_sommerfeld_coefficient_mJ_per_K2_per_mol_of_atoms": 2.21, "density_g_per_cm3": 6.37, "volume_Å3_per_atom": 28.56, "magnetic_order": "antiferromagnetic", "kind_of_order_is_decided_in_this_method": true, "net_moment_μB_per_formula_unit": 0.0, "dimensions_of_bonding": 3, "is_polar": false, "nearest_neighbours_Å": {"La–Zn": 3.21, "La–La": 3.7}, "neighbours": {"La1": "8 Zn at 3.25 Å and 6 La (2 at 3.73 and 4 at 3.76 Å)", "La2": "12 La at 3.76 Å [cuboctahedron]", "La3": "8 Zn (4 at 3.25 and 4 at 3.27 Å) and 6 La (1 at 3.70, 1 at 3.73 and 4 at 3.76 Å)", "La4": "4 Zn at 3.21 Å and 9 La (1 at 3.70 and 8 at 3.76 Å)", "Zn1": "8 La at 3.25 Å", "Zn2": "8 La (4 at 3.21 and 4 at 3.27 Å) [cube]"}, "shortest_distances_of_other_pairs_Å": {"Zn–Zn": 3.72}, "lowest_mixture_of_other_formulas": [{"formula": "La2Zn", "space_group": "I4/mmm", "share_of_atoms": 0.6, "formation_energy_eV_per_atom": -0.242, "structure_is_by_analogy": true}, {"formula": "LaZn", "space_group": "Pm-3m", "share_of_atoms": 0.4, "formation_energy_eV_per_atom": -0.329, "structure_is_from": "the Materials Project"}], "energy_above_that_mixture_meV_per_atom": 6}, "structure": {"cell": {"a": 3.764, "c": 20.156}, "sites": [["La", "1a", 0, 0, 0], ["La", "1d", 0.5, 0.5, 0.5], ["La", "2g", 0, 0, 0.1849], ["La", "2g", 0, 0, 0.3685], ["Zn", "2h", 0.5, 0.5, 0.0922], ["Zn", "2h", 0.5, 0.5, 0.2791]], "relaxed_in": "r²SCAN", "before_relaxation": {"source": "a calculated one from the Alexandria database", "space_group": "P4/mmm", "cell": {"a": 3.769, "c": 20.204}, "sites": [["La", "1a", 0, 0, 0], ["La", "1d", 0.5, 0.5, 0.5], ["La", "2g", 0, 0, 0.1852], ["La", "2g", 0, 0, 0.3696], ["Zn", "2h", 0.5, 0.5, 0.0923], ["Zn", "2h", 0.5, 0.5, 0.2794]]}}, "notes_on_the_results": {"notes": ["Another structure of this formula, one from Alexandria in space group I4/mmm, lies 3 meV per atom below the crystal, which counts as a tie, and has nearly the same volume."]}, "run_times": {"relaxation_and_ground_state": ["The learned potential PET-MAD, first guess at the structure, which DFT may not use (10 atoms): 14 s on 4 vCPUs (AMD EPYC).", "r²SCAN single point, 8 runs (10 atoms): from 12 s (128 k-points, light settings) to 63 s (128 k-points, spin-polarised, light settings) on 4 vCPUs (AMD EPYC), summing to 4.3 min.", "r²SCAN single point, 6 runs (spin-polarised): from 11 s (20 atoms, 64 k-points, light settings) to 38 s (10 atoms, 507 k-points) on 16 vCPUs (AMD EPYC), summing to 1.9 min.", "r²SCAN relaxation (10 atoms, 128 k-points, spin-polarised, 5 steps): 30 s on 16 vCPUs (AMD EPYC).", "r²SCAN single point with band energies (10 atoms, 507 k-points, bands at 100 k-points, spin-polarised): 64 s on 16 vCPUs (AMD EPYC).", "Together these used 75 vCPU-minutes."]}}